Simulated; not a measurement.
{"material": "amorphous SiO₂/largely crystalline HfO₂ with an oxide layer of 75% Ga and 25% Nd", "family": "dipole layers between amorphous silica and largely crystalline hafnia", "design": {"dopant": "Ga", "codopant": "Nd", "share": 25}, "added_cations_1e14_per_cm2": {"Ga": 5.44, "Nd": 1.81}, "method": "Learned potentials made this structure. NEP89 quenched the two films, and PET-MAD relaxed them, and then, with every mass set to 25 u, melted the middle of the stack at 5000 K, held it at 3200 K for 4.5 ps, cooled it to 1400 K in 9 ps and then to 100 K, and relaxed it. r²SCAN in our DFT code at 500 eV (PAW, Γ point, dipole correction) then relaxed it for up to 12 steps, towards 0.12 eV/Å. Atoms tagged 0 stayed where the potentials put them, and those tagged 2 moved as one body. The undoped stacks' and crystalline oxides' values were calculated beforehand in our DFT code, with the same PAW files. A threshold shift is the vacuum step of a blank, which is the same stack with a layer of HfO₂, less this stack's. The learned potential is poor for open 4f shells, so it melted La in place of Nd, and only the DFT relaxation tells the two apart. There Nd is trivalent, with its 4f electrons held in the core, so their levels are left out of the gap.", "check_against_measurements": "This method missed its check: for six elements, differences between mean shifts were 0.32 V off, where 0.25 was allowed and predicting no change gives 0.44. That supports a large change's direction, and not its size. The other quantities are unchecked. No measured shift was compared for Ga. No measured shift was compared for Nd.", "limits": "There is no silicon channel, gate metal or fixed charge, and the layer was put at the interface by hand. The potentials have no explicit long-range electrostatics. PET-MAD's energies favour large dipoles more than r²SCAN's do, so it probably exaggerates differences between layers. The slab's free faces can set its gap. The melt's height is fixed by an assumed volume for each oxide, which the added thickness mostly repeats.", "note": "This is one small glass. Its step scatters from glass to glass by 0.6 to 1.2 V, depending on the layer, so only the mean of many is a prediction. A state's shares are as our DFT code divides it among the atoms, and another division would give other shares.", "caution": "Some of these results are doubtful; see the notes after them.", "zero_of_the_shifts": "The blank only adds HfO₂ to HfO₂, which should shift nothing, yet its vacuum step lies 0.26 ± 0.05 V from that of the stack with no layer, for an unknown cause. So the zero of these shifts is unsure by about that much, and those from the blank were mostly more negative than the measured ones. This layer's mean shift is negative from the blank and positive from the stack with no layer, so the calculation doesn't show which way it moves a threshold.", "threshold_shift_of_all_cells_V": {"mean": -0.177, "standard_error": 0.075, "cells": 128, "mean_from_the_stack_with_no_layer": 0.088}, "r2SCAN": {"vacuum_step_hafnia_less_silica_eV": -1.965, "slab_gap_eV": 4.066, "highest_filled_state_shares": {"O": 0.95, "Si": 0.04, "Hf": 0.0, "Ga": 0.0, "Nd": 0.01}, "lowest_empty_state_shares": {"O": 0.39, "Si": 0.0, "Hf": 0.61, "Ga": 0.0, "Nd": 0.0}, "threshold_shift_V": 0.445, "largest_force_left_eV_per_angstrom": 0.592, "dopants": {"Ga": {"effective_coordination_number": 4.31, "oxygen_bond_angstrom": 1.875, "share_of_its_oxygens_on_Si": 0.3, "share_of_its_oxygens_on_Hf": 0.65}, "Nd": {"effective_coordination_number": 4.87, "oxygen_bond_angstrom": 2.339, "share_of_its_oxygens_on_Si": 0.44, "share_of_its_oxygens_on_Hf": 0.44}}, "Si_O_Si_bridges": 41, "oxygens_on_one_Si": 14, "O_O_bonds": 0}, "structure_from_the_learned_potentials": {"cell_angstrom": [10.5, 10.5, 29.0], "elements": "O Si O Si O O O Si O O Si Si O O Si Si O Si O Si O O O O O O Si O O Si Si O Si O O O O O O O O O Si O Si Si Si Si O O O O O O O O Si Si O O O O Si Si O O Si O O O O Si O O Hf O Hf O O O O O O O Hf Hf O Hf O O O O O O O O O O O Hf O Hf O O O Hf Hf O Hf O Hf O O O O Hf O O O O O Hf Hf Hf O Hf O Hf O O O O O Hf Hf O Hf Hf Hf O Hf O Hf O Ga Nd O O Ga O O O O O O Ga O Ga O O Ga Ga O Nd", "tags": "10011010111001110001011000111001110010000001100101111000100010110011111012112111111111122212211122222221211122212221212122211111222121122221112211111111111111111111", "positions_angstrom": [[5.473, 2.622, 12.523], [8.084, 5.656, 6.69], [2.458, 1.23, 7.886], [0.056, 1.232, 12.167], [3.913, 5.805, 9.923], [4.621, 7.228, 5.595], [2.315, 3.569, 9.863], [8.967, 0.831, 7.274], [5.858, 7.615, 10.196], [6.123, 6.601, 12.603], [4.032, 6.107, 16.306], [7.81, 8.662, 6.892], [7.625, 8.585, 8.525], [2.834, 6.204, 15.239], [2.642, 5.052, 10.671], [6.501, 9.02, 9.631], [8.011, 5.58, 8.318], [2.859, 3.557, 5.857], [8.404, 7.239, 6.363], [6.5, 6.346, 11.078], [5.014, 1.647, 7.333], [8.1, 6.533, 10.681], [10.371, 2.856, 12.177], [6.356, 9.006, 6.26], [0.539, 3.223, 8.055], [4.599, 8.04, 8.058], [6.337, 3.175, 11.194], [9.514, 4.426, 10.248], [4.252, 2.155, 14.948], [5.016, 5.669, 6.009], [3.93, 6.607, 8.485], [7.136, 9.762, 10.966], [1.248, 7.312, 9.353], [2.73, 4.551, 12.197], [9.648, 1.973, 6.326], [4.716, 5.544, 7.587], [0.655, 0.7, 10.752], [10.43, 6.488, 9.042], [6.643, 5.344, 5.925], [5.637, 10.237, 8.848], [2.336, 6.854, 8.242], [2.965, 3.714, 7.469], [6.07, 1.26, 8.48], [7.867, 3.101, 11.757], [3.643, 1.202, 16.235], [10.417, 3.417, 6.536], [4.815, 8.59, 6.529], [8.509, 9.514, 11.821], [9.85, 0.458, 8.569], [9.568, 9.14, 10.662], [6.786, 1.352, 14.643], [1.082, 1.096, 13.394], [1.679, 6.454, 10.706], [3.967, 4.629, 5.262], [7.546, 1.38, 7.833], [0.984, 8.976, 9.134], [5.754, 2.465, 14.161], [3.644, 0.997, 6.744], [3.87, 9.921, 6.314], [9.304, 4.615, 6.305], [3.823, 7.073, 17.682], [1.226, 3.705, 5.554], [9.04, 5.811, 9.555], [9.24, 3.986, 11.781], [8.76, 9.914, 6.487], [3.258, 1.998, 5.498], [0.011, 10.087, 9.746], [2.13, 0.924, 15.866], [6.05, 2.234, 9.85], [5.422, 6.557, 15.642], [8.333, 8.36, 12.939], [2.073, 2.758, 8.421], [6.827, 7.875, 18.06], [3.256, 9.051, 21.916], [6.945, 5.261, 15.863], [8.466, 7.637, 20.108], [1.504, 7.936, 22.202], [1.56, 7.406, 19.863], [1.618, 2.347, 19.929], [5.893, 9.079, 14.641], [9.188, 0.362, 12.526], [8.496, 5.138, 19.495], [2.944, 4.557, 19.049], [6.735, 10.401, 17.839], [3.232, 0.85, 19.671], [3.454, 6.386, 19.63], [5.007, 7.752, 19.978], [10.254, 0.024, 23.304], [8.503, 4.121, 23.73], [5.002, 4.12, 23.738], [8.442, 9.739, 16.076], [8.506, 1.315, 23.679], [1.506, 9.375, 23.728], [6.428, 5.224, 17.859], [7.949, 6.656, 14.84], [10.166, 2.596, 18.234], [10.253, 9.051, 21.915], [8.503, 9.373, 23.73], [5.003, 6.564, 23.681], [3.255, 5.271, 23.306], [10.251, 1.274, 21.72], [3.256, 0.02, 23.307], [1.501, 6.565, 23.673], [8.483, 2.407, 20.113], [1.5, 1.316, 23.677], [10.218, 1.083, 19.599], [10.077, 6.408, 19.586], [5.146, 5.205, 19.957], [6.754, 0.022, 23.307], [3.256, 3.801, 21.916], [8.502, 2.685, 22.204], [8.626, 4.315, 16.718], [6.75, 3.802, 21.917], [3.256, 1.274, 21.724], [5.004, 9.372, 23.734], [1.598, 3.401, 18.098], [6.748, 6.525, 21.725], [1.375, 10.349, 19.93], [6.751, 9.053, 21.914], [6.752, 2.681, 18.223], [10.254, 6.523, 21.72], [8.502, 7.936, 22.204], [6.752, 5.27, 23.308], [1.282, 8.945, 18.329], [0.483, 5.154, 18.205], [8.468, 9.176, 18.02], [3.47, 2.055, 17.772], [5.109, 9.117, 18.164], [1.507, 4.123, 23.73], [3.255, 6.524, 21.723], [5.007, 1.315, 23.683], [6.138, 4.753, 10.796], [8.505, 6.562, 23.674], [4.993, 3.819, 18.474], [6.788, 6.424, 19.52], [10.255, 3.799, 21.915], [5.004, 7.934, 22.205], [1.506, 2.685, 22.203], [10.255, 5.271, 23.303], [10.024, 7.75, 18.112], [6.759, 1.148, 19.571], [5.1, 10.401, 19.756], [5.003, 2.684, 22.207], [6.752, 1.276, 21.723], [9.487, 6.817, 13.721], [0.168, 10.25, 15.177], [4.716, 0.025, 16.508], [3.167, 9.669, 18.424], [1.418, 7.293, 15.121], [4.896, 2.389, 20.051], [8.49, 10.426, 19.652], [0.369, 8.151, 13.862], [1.192, 3.59, 16.1], [1.494, 8.638, 16.367], [10.362, 10.325, 17.88], [8.468, 3.544, 18.476], [6.264, 3.893, 14.691], [6.67, 10.344, 15.632], [9.4, 5.186, 12.827], [0.059, 6.04, 15.166], [6.696, 7.727, 13.882], [10.334, 4.817, 16.417], [4.137, 4.536, 16.748], [2.13, 3.278, 13.92]]}, "structure_after_r2SCAN": {"cell_angstrom": [10.5, 10.5, 29.0], "elements": "O Si O Si O O O Si O O Si Si O O Si Si O Si O Si O O O O O O Si O O Si Si O Si O O O O O O O O O Si O Si Si Si Si O O O O O O O O Si Si O O O O Si Si O O Si O O O O Si O O Hf O Hf O O O O O O O Hf Hf O Hf O O O O O O O O O O O Hf O Hf O O O Hf Hf O Hf O Hf O O O O Hf O O O O O Hf Hf Hf O Hf O Hf O O O O O Hf Hf O Hf Hf Hf O Hf O Hf O Ga Nd O O Ga O O O O O O Ga O Ga O O Ga Ga O Nd", "tags": "10011010111001110001011000111001110010000001100101111000100010110011111012112111111111122212211122222221211122212221212122211111222121122221112211111111111111111111", "positions_angstrom": [[5.448, 2.658, 12.323], [8.084, 5.656, 6.69], [2.458, 1.23, 7.886], [0.128, 1.256, 12.082], [3.939, 5.819, 9.917], [4.621, 7.228, 5.595], [2.322, 3.568, 9.864], [8.967, 0.831, 7.274], [5.879, 7.665, 10.21], [6.21, 6.639, 12.574], [4.4, 5.826, 15.842], [7.81, 8.662, 6.892], [7.625, 8.585, 8.525], [3.209, 6.004, 14.79], [2.657, 5.074, 10.634], [6.529, 9.056, 9.639], [8.011, 5.58, 8.318], [2.859, 3.557, 5.857], [8.404, 7.239, 6.363], [6.568, 6.404, 11.046], [5.014, 1.647, 7.333], [8.16, 6.602, 10.653], [10.393, 2.86, 12.13], [6.356, 9.006, 6.26], [0.539, 3.223, 8.055], [4.599, 8.04, 8.058], [6.369, 3.229, 11.053], [9.51, 4.418, 10.197], [4.499, 2.055, 14.648], [5.016, 5.669, 6.009], [3.93, 6.607, 8.485], [7.178, 9.82, 10.96], [1.246, 7.32, 9.342], [2.82, 4.619, 12.148], [9.648, 1.973, 6.326], [4.716, 5.544, 7.587], [0.696, 0.732, 10.663], [10.43, 6.488, 9.042], [6.643, 5.344, 5.925], [5.637, 10.237, 8.848], [2.336, 6.854, 8.242], [2.965, 3.714, 7.469], [6.07, 1.26, 8.48], [7.878, 3.027, 11.635], [3.938, 1.109, 15.928], [10.417, 3.417, 6.536], [4.815, 8.59, 6.529], [8.542, 9.541, 11.829], [9.85, 0.458, 8.569], [9.588, 9.156, 10.662], [6.814, 0.832, 13.939], [1.277, 1.093, 13.193], [1.684, 6.464, 10.692], [3.967, 4.629, 5.262], [7.546, 1.38, 7.833], [0.984, 8.976, 9.134], [5.978, 2.216, 13.829], [3.644, 0.997, 6.744], [3.87, 9.921, 6.314], [9.304, 4.615, 6.305], [4.303, 6.845, 17.176], [1.226, 3.705, 5.554], [9.049, 5.819, 9.537], [9.231, 3.941, 11.711], [8.76, 9.914, 6.487], [3.258, 1.998, 5.498], [0.017, 10.088, 9.726], [2.437, 0.781, 15.607], [6.028, 2.292, 9.76], [5.807, 6.114, 15.126], [8.365, 8.396, 12.953], [2.073, 2.758, 8.421], [7.295, 7.701, 17.66], [3.726, 8.772, 21.44], [7.464, 4.943, 15.505], [8.934, 7.403, 19.644], [1.974, 7.658, 21.726], [2.01, 7.179, 19.406], [2.049, 2.102, 19.503], [6.24, 8.67, 15.248], [9.315, 0.356, 12.525], [8.941, 4.915, 19.014], [3.369, 4.364, 18.691], [7.256, 10.266, 17.277], [3.736, 0.542, 19.207], [3.916, 6.207, 19.166], [5.482, 7.477, 19.545], [10.725, -0.255, 22.828], [8.973, 3.843, 23.255], [5.472, 3.842, 23.262], [8.958, 9.604, 15.599], [8.976, 1.037, 23.204], [1.977, 9.097, 23.252], [6.835, 5.021, 17.401], [8.324, 6.604, 14.806], [10.639, 2.364, 17.784], [10.724, 8.773, 21.439], [8.973, 9.095, 23.254], [5.474, 6.285, 23.205], [3.726, 4.992, 22.831], [10.721, 0.995, 21.244], [3.726, -0.258, 22.831], [1.971, 6.287, 23.197], [8.957, 2.16, 19.646], [1.97, 1.038, 23.201], [10.701, 0.837, 19.123], [10.53, 6.19, 19.126], [5.6, 4.966, 19.513], [7.225, -0.257, 22.831], [3.727, 3.523, 21.44], [8.973, 2.407, 21.729], [9.124, 4.049, 16.294], [7.22, 3.524, 21.441], [3.726, 0.996, 21.249], [5.475, 9.094, 23.258], [2.062, 3.208, 17.709], [7.219, 6.246, 21.249], [1.852, 10.1, 19.433], [7.222, 8.774, 21.439], [7.205, 2.491, 17.779], [10.724, 6.245, 21.244], [8.973, 7.658, 21.728], [7.223, 4.992, 22.833], [1.748, 8.699, 17.841], [0.935, 4.957, 17.781], [8.942, 8.95, 17.56], [3.837, 1.918, 17.433], [5.546, 8.875, 17.377], [1.977, 3.845, 23.254], [3.726, 6.246, 21.247], [5.478, 1.036, 23.207], [6.221, 4.814, 10.723], [8.976, 6.284, 23.198], [5.417, 3.598, 18.071], [7.224, 6.221, 19.07], [10.725, 3.521, 21.439], [5.474, 7.656, 21.73], [1.976, 2.407, 21.727], [10.725, 4.993, 22.828], [10.481, 7.518, 17.63], [7.201, 0.896, 19.076], [5.594, 10.144, 19.144], [5.473, 2.406, 21.731], [7.223, 0.998, 21.247], [9.687, 6.802, 13.524], [0.606, 10.045, 14.833], [5.056, 0.038, 16.205], [3.646, 9.324, 17.988], [1.799, 7.1, 14.619], [5.368, 2.121, 19.592], [8.94, 10.183, 19.171], [0.635, 8.041, 13.492], [1.645, 3.446, 15.703], [1.981, 8.435, 15.871], [10.823, 10.086, 17.406], [8.948, 3.295, 18.053], [6.806, 3.411, 14.517], [7.202, 10.23, 15.332], [9.242, 5.146, 12.755], [0.431, 5.885, 14.748], [6.834, 7.48, 14.015], [10.802, 4.662, 16.007], [4.455, 4.289, 16.373], [2.533, 3.053, 13.647]]}, "notes_on_the_results": {"known_limit": "Where our DFT code holds a lanthanide's 4f shell in the core, it uses pslibrary's PAW files with an added f projector. That projector was set by agreement with VASP, so a repeat in VASP isn't wholly independent. "}, "run_times": ["melt and quench of 2 cells with the learned potential PET-MAD, 64 runs (164 atoms): 2,640 to 5,559 s each on 4 vCPUs (AMD EPYC, Intel Xeon).", "r²SCAN relaxation in our DFT code, 128 runs (164 atoms): 117 to 1,167 s each on 16 vCPUs (AMD EPYC, Intel Xeon).", "HSE06 single point in our DFT code, 4 runs (164 atoms): 481 to 775 s each on 16 vCPUs (AMD EPYC, Intel Xeon)."]}